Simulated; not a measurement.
{"formula": "CaMgCu17", "space_group": "R3m", "property": "electric field gradients and quadrupole couplings", "method": {"name": "r²SCAN", "program": "dft", "known_error": "In our tests on 74 crystals, 83 quadrupole couplings of various elements lay typically 10% from the measured ones, and within 25% four times in five, though small ones can be far off."}, "notes": ["The gradients are for atoms at rest. Vzz is the tensor's principal value of largest size. A coupling is the size of eQVzz/h, for the isotope's tabulated quadrupole moment Q (Stone, IAEA, INDC(NDS)-0833, 2021). A site's number counts its element's sites in the structure's order."], "caution": "Some of these results are doubtful; see the notes after them.", "structure": {"cell": {"a": 8.393, "c": 12.291}, "sites": [["Ca", "3a", 0, 0, 0.0007], ["Mg", "3a", 0, 0, 0.3167], ["Cu", "3a", 0, 0, 0.5567], ["Cu", "3a", 0, 0, 0.7524], ["Cu", "9b", 0.1678, 0.8322, 0.4925], ["Cu", "9b", 0.1686, 0.8314, 0.8375], ["Cu", "9b", 0.1701, 0.8299, 0.1451], ["Cu", "18c", 0.0368, 0.3669, 0.3249]], "relaxed_in": "r²SCAN", "starting_structure": "a calculated one from the Alexandria database"}, "values": {"sites": {"Ca": {"Vzz_1e21_V_per_m2": 1.3, "asymmetry": 0.0, "isotope": "43Ca", "quadrupole_coupling_size_MHz": 1.28, "highest_NQR_line_MHz": 0.275}, "Mg": {"Vzz_1e21_V_per_m2": 0.44, "asymmetry": 0.0, "isotope": "25Mg", "quadrupole_coupling_size_MHz": 2.11, "highest_NQR_line_MHz": 0.633}, "Cu1": {"Vzz_1e21_V_per_m2": 1.65, "asymmetry": 0.0, "Vzz_axis": "along c (towards a neighbouring Cu)", "isotope": "63Cu", "quadrupole_coupling_size_MHz": 8.8, "highest_NQR_line_MHz": 4.4}, "Cu2": {"Vzz_1e21_V_per_m2": 2.0, "asymmetry": 0.0, "Vzz_axis": "along c (towards a neighbouring Cu)", "isotope": "63Cu", "quadrupole_coupling_size_MHz": 10.7, "highest_NQR_line_MHz": 5.33}, "Cu3": {"Vzz_1e21_V_per_m2": 3.11, "asymmetry": 1.0, "isotope": "63Cu", "quadrupole_coupling_size_MHz": 16.6, "highest_NQR_line_MHz": 9.56}, "Cu4": {"Vzz_1e21_V_per_m2": -4.7, "asymmetry": 0.67, "Vzz_axis": "at right angles to c", "isotope": "63Cu", "quadrupole_coupling_size_MHz": 25.0, "highest_NQR_line_MHz": 13.4}, "Cu5": {"Vzz_1e21_V_per_m2": -4.15, "asymmetry": 0.42, "Vzz_axis": "at right angles to c", "isotope": "63Cu", "quadrupole_coupling_size_MHz": 22.1, "highest_NQR_line_MHz": 11.4}, "Cu6": {"Vzz_1e21_V_per_m2": -3.35, "asymmetry": 0.38, "Vzz_axis": "at 27° to its shortest bond (to Cu)", "isotope": "63Cu", "quadrupole_coupling_size_MHz": 17.8, "highest_NQR_line_MHz": 9.12}}}, "ground_state": {"method": "r²SCAN", "program": "dft", "energy_above_hull_meV_per_atom": 41, "magnetic_order": "none"}, "notes_on_the_results": {"notes": ["At Cu3, a coarser mesh of k-points changes the gradient by 7%.", "By Löwdin's projections, Cu4's d orbitals hold 9.80 electrons, and dxy + dx²−y² − (dxz + dyz)/2 − dz² is +0.02, with z along the axis of Vzz; Cu5's d orbitals hold 9.80 electrons, and dxy + dx²−y² − (dxz + dyz)/2 − dz² is +0.02, with z along the axis of Vzz; Cu6's d orbitals hold 9.81 electrons, and dxy + dx²−y² − (dxz + dyz)/2 − dz² is +0.02, with z along the axis of Vzz. These counts move charge from anions to cations, so they compare only between sites with like neighbours, and to about 0.03 electron. A positive imbalance makes Vzz more positive, but uneven p orbitals, which aren't counted, often outweigh it.", "At Ca and Mg, a coarser mesh of k-points may change the gradient by up to a quarter, or by 0.04 × 10²¹ V/m² where it is small.", "Where the asymmetry is near 1, Vzz's sign and axis say little."]}, "run_times": {"this_property": ["r²SCAN single point with electric field gradients, 2 runs (19 atoms): 85 s (400 k-points) and 1.7 min (864 k-points) on 16 vCPUs (Intel Xeon).", "r²SCAN single point (19 atoms, 400 k-points): 74 s on 16 vCPUs (Intel Xeon).", "Together these used 69 vCPU-minutes."]}}